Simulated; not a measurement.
{"formula": "Ba3Mn2PtO9", "space_group": "R-3m", "property": "surface energy and band edges", "of": {"face": "(0 1 -1 2)", "termination": "half a plane of O, with Ba at 0.24 Å beneath it as cut"}, "method": {"name": "r²SCAN+U (U = 1.7 eV on Mn) on a slab, with HSE06 for the band edges that are marked so", "program": "dft", "known_error": "Magnets with a gap are untested, and on ten faces of other crystals ionisation energies were on average 0.8 eV too low in r²SCAN and 0.4 eV off in HSE06, and up to 1.7 and 1.1 too low. No slab in those tests had a U."}, "notes": ["The slab was started in the crystal's magnetic order, and no other was tried at the face.", "The band edges are the crystal's own, and leave out the face's states in the gap.", "The moments are sizes, for each element's outermost atoms, however deep those lie. Each is within a sphere whose radius is about 0.4 of its atom's shortest bond, so a change in that bond at the face changes the value by that alone.", "The cut leaves half of one plane on each side, and a face that ends in a whole plane can have very different values.", "The cut breaks 31.0 Ba–O (2.83 to 3.17 Å) and 4.4 Mn–O (1.92 Å) bonds per nm², for the two new faces together.", "With a U, the d or f electrons at a face may have several states, and no other was sought.", "The slab is bare and stoichiometric. A learned potential (PET-OMat) chose its cut and starting positions, from which r²SCAN+U relaxed it, with its middle held. A reconstruction may have been missed.", "The remaining notes are on the crystal's structure and ground state.", "In our tests on oxides, the gap in r²SCAN with a U missed measured ones by 0.5 eV on average, and was about as often too wide as too narrow.", "With spin–orbit coupling a gap in r²SCAN+U is usually too narrow, so it needn't be nearer the real one than the gap without.", "r²SCAN+U can choose the wrong magnetic order, or give one to a crystal that really has none."], "structure": {"cell": {"a": 5.663, "c": 21.804}, "sites": [["Ba", "3a", 0, 0, 0], ["Ba", "6c", 0, 0, 0.2228], ["Mn", "6c", 0, 0, 0.3793], ["Pt", "3b", 0, 0, 0.5], ["O", "9e", 0.5, 0, 0], ["O", "18h", 0.1495, 0.8505, 0.5633]], "relaxed_in": "r²SCAN+U (U = 1.7 eV on Mn)", "starting_structure": "a guess, made by putting other elements into another crystal's structure, and relaxing or resizing it with learned potentials", "slab": {"atoms": 75, "thickness_A": 22.4, "surface_cell": {"a": 5.66, "b": 7.97, "gamma": 90.0}}}, "values": {"surface_energy_J_per_m2": 1.04, "ionisation_energy_eV": 4.66, "electron_affinity_eV": 2.79, "ionisation_energy_hse06_eV": 5.52, "electron_affinity_hse06_eV": 2.39, "gap_at_face_eV": 1.5, "empty_surface_states_below_conduction_bottom_eV": 0.38, "tensile_surface_stress_averaged_over_directions_N_per_m": 0.5, "outer_atoms_move_out_from_slab_middle_A": {"O": -0.28}, "moment_within_spheres_of_topmost_atoms_μB": {"Mn": 2.4}, "their_moment_within_spheres_in_the_crystal_μB": {"Mn": 2.6}}, "ground_state": {"method": "r²SCAN+U", "program": "dft", "energy_above_hull_meV_per_atom": 7, "magnetic_order": "antiferromagnetic"}, "notes_on_the_results": {"notes": ["The values leave out spin–orbit coupling, which takes the crystal's gap from 1.88 to 1.76 eV, and can move both band edges."]}, "run_times": {"this_property": ["The learned potential PET-OMat, first guess at the structure, which DFT may not use (15 atoms): 13 s on 4 vCPUs (AMD EPYC).", "The learned potential PET-OMat, screening and relaxations of candidate slabs, 4 runs: from 1.7 min (at most 200 atoms, 1 face) to 5.6 min (at most 96 atoms, 12 faces) on 16 vCPUs (AMD EPYC), summing to 11 min.", "r²SCAN+U single point, 14 runs (spin-polarised): from 32 s (30 atoms, 48 k-points) to 8.3 min (150 atoms, 8 k-points, cell with vacuum) on 16 vCPUs, summing to 27 min.", "r²SCAN+U single point, 3 runs (15 atoms, spin-polarised): from 37 s (72 k-points) to 1.7 min (96 k-points) on 4 vCPUs, summing to 3.0 min.", "r²SCAN+U relaxation in a fixed cell, 8 runs (spin-polarised, cell with vacuum): from 41 s (45 atoms, 9 k-points, 7 steps) to 5.5 min (150 atoms, 6 k-points, 6 steps) on 16 vCPUs, summing to 22 min.", "r²SCAN+U single point with band energies, 4 runs (spin-polarised, cell with vacuum): from 3.3 min (75 atoms, 16 k-points, bands at 26 k-points) to 11 min (150 atoms, 8 k-points, bands at 18 k-points) on 16 vCPUs, summing to 29 min.", "r²SCAN+U single point with band energies (15 atoms, 49 k-points, bands at 1 k-point, spin-polarised): 29 s on 4 vCPUs (Intel Xeon).", "HSE06 single point with band energies (15 atoms, 49 k-points, bands at 4 k-points, spin-polarised): 57 s on 16 vCPUs (AMD EPYC).", "HSE06 single point, 4 runs (spin-polarised, cell with vacuum): from 4.2 min (45 atoms, 6 k-points) to 13 min (90 atoms, 3 k-points) on 16 vCPUs (Intel Xeon), summing to 27 min.", "Together these used 32 vCPU-hours.", "These runs were for 4 cuts of its faces together."]}}